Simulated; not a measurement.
{"formula": "K2Hg3Sn2S8", "space_group": "Aea2", "property": "an insulator's quasiparticle gap, with spin–orbit coupling", "method": {"name": "G₀W₀ with spin–orbit coupling, starting from the crystal as relaxed in r²SCAN+rVV10", "program": "dft", "run_in": "G₀W₀ with spin–orbit coupling", "as_run": ["G₀W₀ from r²SCAN, by the DFT code, on the structure that r²SCAN+rVV10 relaxed in the DFT code, with the screening's full dependence on frequency and without phonons. Each band edge is then moved as spin–orbit coupling moves it in r²SCAN."], "by_quantity": ["band gap, least direct gap: G₀W₀ from r²SCAN, plus r²SCAN's shift by spin–orbit coupling"], "in_general": "One step of many-body perturbation theory corrects the band edges, usually r²SCAN's. With elements beyond Ni, each then moves as spin–orbit coupling moves it in r²SCAN. Excitons and phonons are left out. On 23 heavy-atom crystals it missed measured gaps by 0.2 eV on average and 0.9 at worst, mostly too wide. Beyond those, CsF's was 0.8 too narrow. Copper's filled d levels make gaps about 1 eV too narrow, probably partly because our basis is incomplete. The DFT code calculates the quasiparticle levels, and r²SCAN's with and without the coupling. Our own scripts extrapolate the first in plane waves and k-points, interpolate them onto the crystal's denser bands, and add the coupling's effect.", "caveats": ["No parameter was fitted to measurement, but r²SCAN is G₀W₀'s usual start here because it came nearest to measured gaps in tests, which may have included this crystal."]}, "notes": ["G₀W₀ from r²SCAN, by the DFT code, on the structure that r²SCAN+rVV10 relaxed in the DFT code, with the screening's full dependence on frequency and without phonons. Each band edge is then moved as spin–orbit coupling moves it in r²SCAN."], "caution": "Some of these results are doubtful; see the notes after them.", "structure": {"cell": {"a": 19.596, "b": 9.959, "c": 8.32}, "sites": [["K", "8b", 0.1203, 0.213, 0], ["Hg", "4a", 0, 0, 0.3497], ["Hg", "8b", 0.2448, 0.4648, 0.1837], ["Sn", "8b", 0.1315, 0.2188, 0.5017], ["S", "8b", 0.0275, 0.2308, 0.3432], ["S", "8b", 0.124, 0.0163, 0.6608], ["S", "8b", 0.1331, 0.4212, 0.6614], ["S", "8b", 0.2308, 0.2158, 0.343]], "relaxed_in": "r²SCAN+rVV10", "starting_structure": "a measured one from the Crystallography Open Database"}, "values": {"band_gap_by_G₀W₀_plus_r²SCAN's_shift_by_spin–orbit_coupling_in_eV": 2.5, "least_direct_gap_by_G₀W₀_plus_r²SCAN's_shift_by_spin–orbit_coupling_in_eV": 3.22, "excess_of_the_least_direct_gap_over_the_band_gap_by_G₀W₀_plus_r²SCAN's_shift_by_spin–orbit_coupling_in_eV": 0.73}, "notes_on_the_results": {"notes": ["Band gap in G₀W₀, with spin–orbit coupling: 2.50 eV, indirect, from the zone-boundary point k = (0, 1, 0) to Γ. The least direct gap is 3.22 eV, at Γ. Here k is in the reciprocal axes of the conventional cell. Without the coupling the band gap is 2.51 eV. The steps and the error that follow are of that gap.", "In r²SCAN without rVV10, G₀W₀'s two edge states lie 1.59 eV apart. With bare exact exchange in place of r²SCAN's exchange and correlation they would lie 7.5 eV apart, so screening takes back 5.0 eV. The quasiparticles' weights Z are 0.76 at the top and 0.80 at the bottom.", "Convergence: 9 k-points, with the screening and the empty bands cut off at 100 eV, give an unconverged 2.46 eV. Extrapolating the mesh, from 4 and 9 points, changes that by −0.02 eV. Extrapolating the basis, by runs with harder PAW files and cutoffs of up to 260 eV on a coarser mesh, and by a remainder that is fitted to higher cutoffs in small cells, changes it by +0.07 eV. An edge lies between the mesh's points, where the correction is interpolated. The numerical error is about ±0.07 eV, mostly from the basis."], "on_the_method": {"caveats": ["An edge lies between the mesh's points, where the correction is interpolated. The numerical error is about ±0.07 eV, mostly from the basis."], "uncertainty_of_the_calculation": {"band gap": "0.07 eV"}}}, "run_times": {"this_calculation": ["G₀W₀@r²SCAN quasiparticle energies with their ground state, 3 runs (30 atoms): from 38 s (2 k-points, 2,154 bands, 105 eV screening cutoff) to 97 s (4 k-points, 1,998 bands, 100 eV screening cutoff) on 16 vCPUs, summing to 3.1 min.", "G₀W₀@r²SCAN quasiparticle energies with their ground state, 3 runs (30 atoms): from 2.2 min (2 k-points, 4,077 bands, 165 eV screening cutoff) to 15 min (2 k-points, 7,899 bands, 260 eV screening cutoff) on 60 vCPUs, summing to 20 min.", "r²SCAN+rVV10 single point with band energies (30 atoms, 16 k-points, bands at 3 k-points): 60 s on 16 vCPUs (Intel Xeon).", "r²SCAN single point (30 atoms, 16 k-points): 30 s on 4 vCPUs (AMD EPYC).", "r²SCAN single point (30 atoms, 50 k-points): 20 s on 16 vCPUs (AMD EPYC).", "r²SCAN single point with band energies, 2 runs (30 atoms, 16 k-points): 35 s (bands at 8 k-points) and 71 s (bands at 35 k-points) on 16 vCPUs.", "r²SCAN+SOC single point with band energies (30 atoms, 16 k-points, with a search for the band edges over many further k-points): 1.8 min on 16 vCPUs (Intel Xeon).", "Together these used 22 vCPU-hours."]}}